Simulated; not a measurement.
{"formula": "SrTa2O6", "space_group": "Pnma", "property": "orbital make-up of the electronic states", "method": {"name": "r²SCAN, with Löwdin's projections of the states", "program": "our DFT code", "known_error": "In our tests on 61 crystals, our DFT code and VASP agreed within 0.05 eV on a centre and 1 point on a share nine times in ten, but another choice of orbitals often changes a share by 10 to 60% of itself, and typically moves a centre by 0.1 eV, or by 0.3 for an early metal's d and 0.7 for a metal's p."}, "notes": ["Our DFT code projects the states on free atoms' orbitals, made orthogonal by Löwdin's method, and our own script averages over energy, so counts and shares are approximate.", "A shell's centre is the mean energy of the middle 80% of its filled states, over all its element's atoms, and its marks are the means around their 10% and 90% points. Its count includes its share of the bonds, so a formally empty shell has one too.", "What a shell has below the lowest energy that is counted, as in the 2s bands of N, O and F, is left out, so its count can be short.", "Energies are from the valence-band top, and states are counted down to −12 eV. A shell may have gaps between its marks, so its centre is a mean and needn't be a level. Weight in a distant band can pull a mark far out, and the centre too.", "The shares of the highest filled and the lowest empty state are means over any states that are degenerate with them. Those within 0.3 eV can differ, since a flatter band nearby can outweigh that state.", "The rest of the states lies in shells that aren't named, such as most elements' outer s, or in no orbital, as between the atoms. Most metals' empty p shells aren't projected on, so their neighbours' counts and shares take in part of that weight.", "The empty d shell of Sr is projected on for the shares, and not for the counts.", "The d shell of Sr is wide enough to take in part of the neighbours' states, so its weight in the filled states can be too high.", "These states are calculated without spin–orbit coupling, which would split Ta 5d.", "The remaining notes are on the crystal's structure and ground state.", "In a wide-gap oxide of Ti, V, Nb, Ta, Mo or W, the gap in r²SCAN is typically 0 to 15% below the measured edge of absorption, by our tests."], "structure": {"cell": {"a": 11.044, "b": 7.639, "c": 5.625}, "sites": [["Sr", "4c", 0.0395, 0.25, 0.0378], ["Ta", "8d", 0.1425, 0.5043, 0.5355], ["O", "4c", 0.1459, 0.25, 0.4699], ["O", "4c", 0.3702, 0.25, 0.1384], ["O", "8d", 0.0242, 0.5336, 0.2819], ["O", "8d", 0.2135, 0.0488, 0.859]], "relaxed_in": "r²SCAN", "starting_structure": "a measured one from the Crystallography Open Database"}, "values": {"filled_shells": {"Ta 5d": {"electrons_per_atom": 2.3, "centre_eV": -3.45, "lower_mark_eV": -4.7, "upper_mark_eV": -1.5}, "O 2p": {"electrons_per_atom": 5.0, "centre_eV": -2.03, "lower_mark_eV": -4.3, "upper_mark_eV": -0.4}}, "shares_within_0.3_eV_of_the_valence_band_top_percent": {"O 2p": 97, "Sr 4d": 1, "Ta 5d": 1, "the rest": 1}, "shares_within_0.3_eV_of_the_conduction_band_bottom_percent": {"Ta 5d": 91, "O 2p": 7, "Sr 4d": 1, "the rest": 1}, "shares_of_the_highest_filled_state_percent": {"O 2p": 97, "Sr 4d": 1, "Ta 5d": 1, "the rest": 1}, "shares_of_the_lowest_empty_state_percent": {"Ta 5d": 93, "O 2p": 6, "Sr 4d": 1, "the rest": 1}}, "ground_state": {"method": "r²SCAN", "program": "our DFT code", "energy_above_hull_meV_per_atom": 0, "magnetic_order": "none"}, "run_times": {"this_property": ["Our DFT code, r²SCAN single point with density of states, 2 runs (36 atoms, 60 k-points, 400-point k-mesh for the density of states): 1.7 min each on 16 vCPUs (AMD EPYC).", "Of these, the runs added for the analysis of the shells used 27 vCPU-minutes.", "Of these, the runs added for the analysis of the band edges used 28 vCPU-minutes."]}}